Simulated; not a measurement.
{"series": "Wet etching by H₂O₂, as an oxidant, with 3 further water molecules: Si–H on cages cut from silicon", "what_changes": "the site", "about": "These values are gathered from the members' own records, and the series may have further members that aren't given here. A pair of members is compared in the methods that have both. The methods disagree on it if two put it in opposite orders, each by more than any stated margin, and it's otherwise too close to tell if one is within that margin. Signs are counted likewise. A percentage is null where the mean size is within the margin. Agreement between methods doesn't show that they're right.", "quantities": [{"quantity": "the free-energy barrier at 25 °C, in kJ/mol, as the largest rise from the separate reactants, their complex or an intermediate", "methods_and_checks": ["Each cluster is a free molecule, whose name gives the bond that breaks after a dash, or as atoms 1 and 2 of its SMILES, and one step's rate isn't a film's etch rate. The functionals' values are def2-TZVPD single points by PySCF 2.15.1, in SMD water unless another continuum is named, on B3LYP-D4's structures, which a learned potential proposed, and with B3LYP-D4's vibrations. Any CCSD(T) is Psi4 1.11's DLPNO, with MP2's correction to the basis limit and ωB97M-V's solvation. The separate reactants are the cluster alone, and the etchant with its waters, each at 1 mol/L but for water, which is pure. Every method's barrier is along the path whose top is the lowest found by ωB97M-V, though it may start from a minimum beside that path, and every method's highest free energy is on that same path, which needn't be the lowest by the other methods. These calculations missed their check against measurements. ωB97M-V's barriers are 13 kJ/mol (17%) off on average for molecules in water, and order 49 of 53 clearly different pairs rightly, but its differences are about as far off as the measured ones are large. Against films' etch rates it's 27 kJ/mol (30%) off for Si, Ge and their compounds, and 44 (54%) too low for metals' oxides. It orders only 24 of 35 clear pairs of films rightly, and wrongly makes nitride faster than silica in dilute HF, and Ge slower than Si in H₂O₂.", "In our oxidations by peroxides, ωB97M-V is on average 14 kJ/mol (about 12% of the barrier) above CCSD(T) at 100 highest saddles whose O–O is over 1.7 Å, by up to 49, but on average level with it at 292 shorter ones. So a barrier with a long O–O is probably too high, and its choice between two mechanisms with unlike O–O lengths is unreliable.", "The products' complex is the lowest oxidised form that was found, which may lie further steps beyond the last saddle."], "members": [{"member": "Si–H at a corner of a ten-atom cage cut from silicon and capped with H, as on a (111) face", "note": "Oxidation in several steps.", "ωB97M-V": 145.6, "PBE0-D3(BJ)": 132.9, "LC-ωPBE-D3(BJ)": 167.7, "ωB97M-V in C-PCM": 150.4}, {"member": "SiH–H on an edge of a ten-atom cage cut from silicon and capped with H, as on a (100) face", "note": "Oxidation in several steps.", "ωB97M-V": 137.2, "PBE0-D3(BJ)": 123.1, "r²SCAN-D4": 94.2, "LC-ωPBE-D3(BJ)": 158.4, "ωB97M-V in C-PCM": 142.9}, {"member": "Si(OH)–H on an edge of a ten-atom cage cut from silicon and capped with H, as on a (100) face", "note": "Oxidation in several steps.", "ωB97M-V": 121.1, "PBE0-D3(BJ)": 102.6, "r²SCAN-D4": 67.3, "LC-ωPBE-D3(BJ)": 139.0, "ωB97M-V in C-PCM": 126.6}, {"member": "Si–H on the dimer of a nine-atom cage cut from Si(100) and capped with H", "note": "Oxidation in several steps.", "ωB97M-V": 139.6, "PBE0-D3(BJ)": 126.0, "r²SCAN-D4": 95.5, "LC-ωPBE-D3(BJ)": 160.2, "ωB97M-V in C-PCM": 142.9}]}, {"quantity": "the path's highest free energy above the separate reactants at 25 °C, in kJ/mol", "methods_and_checks": ["Each cluster is a free molecule, whose name gives the bond that breaks after a dash, or as atoms 1 and 2 of its SMILES, and one step's rate isn't a film's etch rate. The functionals' values are def2-TZVPD single points by PySCF 2.15.1, in SMD water unless another continuum is named, on B3LYP-D4's structures, which a learned potential proposed, and with B3LYP-D4's vibrations. Any CCSD(T) is Psi4 1.11's DLPNO, with MP2's correction to the basis limit and ωB97M-V's solvation. The separate reactants are the cluster alone, and the etchant with its waters, each at 1 mol/L but for water, which is pure. Every method's barrier is along the path whose top is the lowest found by ωB97M-V, though it may start from a minimum beside that path, and every method's highest free energy is on that same path, which needn't be the lowest by the other methods. These calculations missed their check against measurements. ωB97M-V's barriers are 13 kJ/mol (17%) off on average for molecules in water, and order 49 of 53 clearly different pairs rightly, but its differences are about as far off as the measured ones are large. Against films' etch rates it's 27 kJ/mol (30%) off for Si, Ge and their compounds, and 44 (54%) too low for metals' oxides. It orders only 24 of 35 clear pairs of films rightly, and wrongly makes nitride faster than silica in dilute HF, and Ge slower than Si in H₂O₂.", "In our oxidations by peroxides, ωB97M-V is on average 14 kJ/mol (about 12% of the barrier) above CCSD(T) at 100 highest saddles whose O–O is over 1.7 Å, by up to 49, but on average level with it at 292 shorter ones. So a barrier with a long O–O is probably too high, and its choice between two mechanisms with unlike O–O lengths is unreliable.", "The products' complex is the lowest oxidised form that was found, which may lie further steps beyond the last saddle."], "members": [{"member": "Si–H at a corner of a ten-atom cage cut from silicon and capped with H, as on a (111) face", "ωB97M-V": 145.6, "PBE0-D3(BJ)": 132.9, "LC-ωPBE-D3(BJ)": 167.7, "ωB97M-V in C-PCM": 150.4}, {"member": "SiH–H on an edge of a ten-atom cage cut from silicon and capped with H, as on a (100) face", "ωB97M-V": 137.2, "PBE0-D3(BJ)": 123.1, "r²SCAN-D4": 94.2, "LC-ωPBE-D3(BJ)": 158.4, "ωB97M-V in C-PCM": 142.9}, {"member": "Si(OH)–H on an edge of a ten-atom cage cut from silicon and capped with H, as on a (100) face", "ωB97M-V": 121.1, "PBE0-D3(BJ)": 102.6, "r²SCAN-D4": 67.3, "LC-ωPBE-D3(BJ)": 139.0, "ωB97M-V in C-PCM": 126.6}, {"member": "Si–H on the dimer of a nine-atom cage cut from Si(100) and capped with H", "ωB97M-V": 139.6, "PBE0-D3(BJ)": 126.0, "r²SCAN-D4": 95.5, "LC-ωPBE-D3(BJ)": 160.2, "ωB97M-V in C-PCM": 142.9}]}, {"quantity": "the free energy of the whole reaction with the neutral reagent, between separate molecules with no explicit water at 25 °C, in kJ/mol", "methods_and_checks": ["Each cluster is a free molecule, whose name gives the bond that breaks after a dash, or as atoms 1 and 2 of its SMILES, and one step's rate isn't a film's etch rate. The functionals' values are def2-TZVPD single points by PySCF 2.15.1, in SMD water unless another continuum is named, on B3LYP-D4's structures, which a learned potential proposed, and with B3LYP-D4's vibrations. Any CCSD(T) is Psi4 1.11's DLPNO, with MP2's correction to the basis limit and ωB97M-V's solvation. The separate reactants are the cluster alone, and the etchant with its waters, each at 1 mol/L but for water, which is pure.", "Against eight measured equilibria, ωB97M-V's net reactions are 28 kJ/mol (109%) too favourable for the four in which HF replaces a borate's OH, and 6 (47%) off on average for the rest."], "members": [{"member": "Si–H at a corner of a ten-atom cage cut from silicon and capped with H, as on a (111) face", "ωB97M-V": -394.9, "PBE0-D3(BJ)": -389.1, "r²SCAN-D4": -391.7, "LC-ωPBE-D3(BJ)": -395.0, "CCSD(T)": -404.4, "ωB97M-V in C-PCM": -392.3}, {"member": "SiH–H on an edge of a ten-atom cage cut from silicon and capped with H, as on a (100) face", "ωB97M-V": -401.6, "PBE0-D3(BJ)": -395.0, "r²SCAN-D4": -397.4, "LC-ωPBE-D3(BJ)": -402.0, "CCSD(T)": -411.4, "ωB97M-V in C-PCM": -399.1}, {"member": "Si(OH)–H on an edge of a ten-atom cage cut from silicon and capped with H, as on a (100) face", "ωB97M-V": -432.5, "PBE0-D3(BJ)": -424.9, "r²SCAN-D4": -428.2, "LC-ωPBE-D3(BJ)": -432.9, "CCSD(T)": -441.9, "ωB97M-V in C-PCM": -430.0}, {"member": "Si–H on the dimer of a nine-atom cage cut from Si(100) and capped with H", "ωB97M-V": -394.5, "PBE0-D3(BJ)": -389.0, "r²SCAN-D4": -391.5, "LC-ωPBE-D3(BJ)": -395.1, "CCSD(T)": -404.3, "ωB97M-V in C-PCM": -392.0}], "agreement": {"margin": 4.0, "all methods": {"on_each_member's_sign": {"agree": 4, "disagree": 0}, "on_each_pair's_order": {"agree": 5, "disagree": 0, "too_close_to_tell": 1}}, "PBE0-D3(BJ) against ωB97M-V": {"on_each_member's_sign": {"agree": 4, "disagree": 0}, "on_each_pair's_order": {"agree": 5, "disagree": 0, "too_close_to_tell": 1}, "mean_difference": 6.38, "mean_absolute_difference_as_percent_of_the_mean_size": 1.6, "mean_absolute_difference_in_changes_between_members_as_percent_of_their_mean_size": 5.9}, "r²SCAN-D4 against ωB97M-V": {"on_each_member's_sign": {"agree": 4, "disagree": 0}, "on_each_pair's_order": {"agree": 5, "disagree": 0, "too_close_to_tell": 1}, "mean_difference": 3.68, "mean_absolute_difference_as_percent_of_the_mean_size": 0.9, "mean_absolute_difference_in_changes_between_members_as_percent_of_their_mean_size": 4.1}, "LC-ωPBE-D3(BJ) against ωB97M-V": {"on_each_member's_sign": {"agree": 4, "disagree": 0}, "on_each_pair's_order": {"agree": 5, "disagree": 0, "too_close_to_tell": 1}, "mean_difference": -0.375, "mean_absolute_difference_as_percent_of_the_mean_size": 0.1, "mean_absolute_difference_in_changes_between_members_as_percent_of_their_mean_size": 1.2}, "CCSD(T) against ωB97M-V": {"on_each_member's_sign": {"agree": 4, "disagree": 0}, "on_each_pair's_order": {"agree": 5, "disagree": 0, "too_close_to_tell": 1}, "mean_difference": -9.62, "mean_absolute_difference_as_percent_of_the_mean_size": 2.4, "mean_absolute_difference_in_changes_between_members_as_percent_of_their_mean_size": 1.2}, "ωB97M-V in C-PCM against ωB97M-V": {"on_each_member's_sign": {"agree": 4, "disagree": 0}, "on_each_pair's_order": {"agree": 5, "disagree": 0, "too_close_to_tell": 1}, "mean_difference": 2.52, "mean_absolute_difference_as_percent_of_the_mean_size": 0.6, "mean_absolute_difference_in_changes_between_members_as_percent_of_their_mean_size": 0.2}}}]}